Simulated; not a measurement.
{"formula": "Na2GeOSe2", "space_group": "Cmc2_1", "property": "effective masses", "method": {"name": "r²SCAN without spin–orbit coupling or phonons, as the bare bands' conductivity masses, averaged over each edge's carriers at 300 K", "program": "The DFT code and BoltzTraP2 26.3.1", "known_error": "In our tests against HSE06 with spin–orbit coupling, r²SCAN's mean masses were 8% off for the electrons of 12 semiconductors and 13% off for the holes of nine, which were mostly too light."}, "notes": ["A carrier's mass is the harmonic mean over directions.", "The distance to the next band is the least at one k-point, among the states within 0.1 eV of the edge.", "Coordinates of k are in the reciprocal axes of the conventional cell.", "The remaining notes are on the crystal's structure and ground state.", "The gap in r²SCAN is typically 20 to 30% too narrow, by our tests."], "values": {"electron_mass_mₑ": 0.38, "electron_masses_by_direction_mₑ": {"along a": 0.32, "along c": 0.38, "along b": 0.46}, "electron_density_of_states_mass_mₑ": 0.36, "effective_density_of_conduction_states_at_300_K_per_cm3": 5.5e+18, "conduction_bottom_at": "Γ", "distance_to_the_next_conduction_band_eV": 1.71, "hole_mass_mₑ": 1.5, "hole_masses_by_direction_mₑ": {"along a": 1.1, "along b": 1.7, "along c": 1.9}, "hole_density_of_states_mass_mₑ": 1.4, "effective_density_of_valence_states_at_300_K_per_cm3": 4.3e+19, "valence_top_at": "zone-boundary point k = (1, 0, 0)", "distance_to_the_next_valence_band_eV": 0.31}, "structure": {"cell": {"a": 14.121, "b": 6.939, "c": 5.642}, "sites": [["Na", "8b", 0.1418, 0.2048, 0], ["Ge", "4a", 0, 0.3721, 0.4235], ["O", "4a", 0, 0.4037, 0.0948], ["Se", "8b", 0.1427, 0.2277, 0.5017]], "relaxed_in": "r²SCAN", "starting_structure": "a calculated one, made by putting other elements into a structure from the Materials Project or the Crystallography Open Database and relaxing it with the learned potential PET-OMat"}, "ground_state": {"method": "r²SCAN", "program": "dft", "energy_above_hull_meV_per_atom": 19, "magnetic_order": "none"}, "run_times": {"this_property": ["r²SCAN single point with band energies, 2 runs (12 atoms, 36 k-points): 30 s (bands at 39 k-points) and 47 s (bands at 45 k-points) on 4 vCPUs (Intel Xeon).", "r²SCAN single point with band energies, 4 runs (12 atoms, 36 k-points): from 29 s (bands at 320 k-points) to 50 s (bands at 249 k-points) on 16 vCPUs (Intel Xeon), summing to 2.5 min.", "BoltzTraP2, band interpolation and Boltzmann transport (12 atoms, 4 bands, 450 irreducible k-points): 16 s on 4 vCPUs (AMD EPYC).", "Together these used 46 vCPU-minutes."]}}